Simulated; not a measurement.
{"formula": "Ti2CoPt", "space_group": "P4/mmm", "property": "electric field gradients and quadrupole couplings", "method": {"name": "r²SCAN", "program": "dft", "known_error": "These runs use the DFT code's usual PAW data, as the ground state did."}, "notes": ["The gradients are for atoms at rest. Vzz is the tensor's principal value of largest size. A coupling is the size of eQVzz/h, for the isotope's tabulated quadrupole moment Q (Stone, IAEA, INDC(NDS)-0833, 2021).", "Spin–orbit coupling is left out, which can move the gradients at and beside Pt. In our tests it moved some heavy elements' by next to nothing, and Bi's in Bi₂Se₃ by over half.", "We haven't compared a gradient at Pt with measurement, so the known error doesn't cover it.", "The gradients are those of the magnetic state, whose order, uneven filling of the orbitals or slight distortion can give a site a gradient or an asymmetry that the structure's symmetry forbids. Where it makes a site's atoms differ, the largest is given. An NQR line leaves out the hyperfine field of that order, which would split it.", "The remaining notes are on the crystal's structure and ground state.", "r²SCAN puts the magnetic metals Cr, Fe and Co too low in energy beside many of their compounds, so one that has been made can seem unstable, most of all where that element is among its competing phases.", "r²SCAN can give a metal moments that are too large, or that the real one lacks, and can choose the wrong order."], "caution": "Some of these results are doubtful; see the notes after them.", "values": {"sites": {"Ti": {"Vzz_1e21_V_per_m2": -0.17, "asymmetry": 0.0, "isotope": "49Ti", "quadrupole_coupling_size_MHz": 1.02, "highest_NQR_line_MHz": 0.218}, "Co": {"Vzz_1e21_V_per_m2": 0.17, "asymmetry": 0.0, "isotope": "59Co", "quadrupole_coupling_size_MHz": 1.7, "highest_NQR_line_MHz": 0.364}, "Pt": {"Vzz_1e21_V_per_m2": -7.96, "asymmetry": 0.0, "Vzz_axis": "along c"}}}, "structure": {"cell": {"a": 2.884, "c": 6.923}, "sites": [["Ti", "2g", 0, 0, 0.2272], ["Co", "1c", 0.5, 0.5, 0], ["Pt", "1d", 0.5, 0.5, 0.5]], "relaxed_in": "r²SCAN", "starting_structure": "a calculated one from the Alexandria database"}, "ground_state": {"method": "r²SCAN", "program": "dft", "energy_above_hull_meV_per_atom": 81, "magnetic_order": "ferrimagnetic"}, "notes_on_the_results": {"notes": ["By Löwdin's projections in the DFT code, Pt's d orbitals hold 8.94 electrons, and dxy + dx²−y² − (dxz + dyz)/2 − dz² is −0.04, with z along the axis of Vzz. These counts move charge from anions to cations, so they compare only between sites with like neighbours, and to about 0.03 electron. A positive imbalance makes Vzz more positive, but uneven p orbitals, which aren't counted, often outweigh it.", "The gradient at Pt is what is left of large parts that cancel.", "At Ti and Co, a coarser mesh of k-points may change the gradient by up to a quarter, or by 0.04 × 10²¹ V/m² where it is small."]}, "run_times": {"this_property": ["r²SCAN single point with electric field gradients (4 atoms, 17,248 k-points, spin-polarised): 2.1 min on 16 vCPUs (Intel Xeon).", "r²SCAN single point with electric field gradients on a coarser k-mesh as a check (4 atoms, 7,056 k-points, spin-polarised): 5.0 min on 4 vCPUs (Intel Xeon).", "r²SCAN single point (4 atoms, 4,096 k-points, spin-polarised): 2.1 min on 4 vCPUs (AMD EPYC).", "Together these used 62 vCPU-minutes."]}}